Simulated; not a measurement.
{"formula": "Li2Cu2TiS4", "space_group": "I-42m", "property": "relaxed structure and formation energy", "method": {"name": "r²SCAN", "program": "dft", "known_error": "On compounds other than oxides and halides in our tests, it missed measured formation enthalpies by 0.06 eV per atom and volumes by 1.6% on average. Its competing phases and elements may have used any of our builds. Put on one zero, their energies agreed within 0.13 meV per atom in nine of ten, but about one magnetic run in fifty ended in another state."}, "notes": ["A learned potential took the relaxation's first steps, and DFT finished it. No distortion of lower symmetry was looked for, except any that an order of spins or orbitals brings, so the crystal may be unstable against one.", "The hull is built from a list of measured and predicted phases of these elements, in the same method. Most of those were relaxed by a learned potential and then loosely by DFT, which in a few left the potential's cell as it was.", "In our tests the cohesive energies of 22 transition metals missed by 0.4 eV per atom on average, and a compound carries its elements' errors in proportion.", "The formation energy is relative to bcc Li, fcc Cu, ω-Ti (lower in r²SCAN than its usual form) and orthorhombic S₈.", "Our list of phases has no other structure of this formula, so none was compared.", "r²SCAN puts Cu's and Ag's filled d levels too high, so such a compound's gap is typically 0.6 to 1.1 eV too narrow, and can close."], "structure": {"cell": {"a": 5.501, "c": 11.268}, "sites": [["Li", "4e", 0, 0, 0.2677], ["Cu", "4c", 0, 0.5, 0], ["Ti", "2a", 0, 0, 0], ["S", "8i", 0.2379, 0.2379, 0.1153]], "relaxed_in": "r²SCAN", "before_relaxation": {"source": "a calculated one, made by putting other elements into a structure from the Materials Project or the Crystallography Open Database and relaxing it with the learned potential PET-OMat", "space_group": "I-42m", "cell": {"a": 5.514, "c": 11.332}, "sites": [["Li", "4e", 0, 0, 0.2675], ["Cu", "4c", 0, 0.5, 0], ["Ti", "2a", 0, 0, 0], ["S", "8i", 0.2376, 0.2376, 0.116]]}}, "values": {"formation_energy_eV_per_atom": -1.156, "energy_above_hull_meV_per_atom": 3, "cohesive_energy_eV_per_atom": 4.21, "band_gap_eV": 1.84, "gap_is_direct": false, "least_direct_gap_eV": 2.0, "density_g_per_cm3": 3.09, "volume_Å3_per_atom": 18.94, "magnetic_order": "none", "dimensions_of_bonding": 3, "is_polar": false, "nearest_neighbours_Å": {"Ti–S": 2.26, "Cu–S": 2.34, "Li–S": 2.43}, "neighbours": {"Li": "4 S (2 at 2.43 and 2 at 2.53 Å) [LiS₄ tetrahedron, angles 94 to 114°]", "Cu": "4 S at 2.34 Å and 2 Ti at 2.75 Å [CuS₄ tetrahedron, angles 104 to 113°]", "Ti": "4 S at 2.26 Å and 4 Cu at 2.75 Å [TiS₄ tetrahedron]", "S": "1 Ti at 2.26 Å, 2 Cu at 2.34 Å and 2 Li at 2.43 and 2.53 Å"}, "shortest_distances_of_other_pairs_Å": {"Li–Ti": 3.02, "Li–Cu": 3.8, "Cu–Cu": 3.89, "Li–Li": 3.91}, "lowest_mixture_of_other_formulas": [{"formula": "LiCu3TiS4", "space_group": "P-43m", "share_of_atoms": 0.667, "formation_energy_eV_per_atom": -0.969, "structure_is_from": "OQMD"}, {"formula": "Li2TiS3", "space_group": "C2/m", "share_of_atoms": 0.222, "formation_energy_eV_per_atom": -1.552, "structure_is_from": "Alexandria"}, {"formula": "Li2S", "space_group": "Fm-3m", "share_of_atoms": 0.111, "formation_energy_eV_per_atom": -1.511, "structure_is_from": "the Materials Project"}], "energy_above_that_mixture_meV_per_atom": 3}, "notes_on_the_results": {"notes": ["Through its 4 S, Li shares an edge with 1 Ti, and corners with 4 Li (Li–S–Li 104°), 8 Cu and 2 Ti. Through its 4 S, Cu shares edges with 2 Ti, and corners with 8 Li and 4 Cu (Cu–S–Cu 112°). Through its 4 S, Ti shares edges with 2 Li and 4 Cu, and corners with 4 Li.", "No moments survive from a start with parallel spins.", "The band gap is indirect, from the zone-boundary point k = (0.5, 0.5, 0) to the zone-boundary point k = (0, 0, 1). The least direct gap lies at the zone-boundary point k = (0.5, 0.5, 0). Here k is in the reciprocal axes of the conventional cell."]}, "run_times": {"relaxation_and_ground_state": ["r²SCAN single point, 2 runs (9 atoms): 7 s (245 k-points) and 9 s (75 k-points, spin-polarised) on 4 vCPUs (AMD EPYC).", "r²SCAN relaxation (9 atoms, 75 k-points, 4 steps): 9 s on 4 vCPUs (AMD EPYC).", "r²SCAN single point with band energies, 2 runs (9 atoms, 75 k-points): 10 s (bands at 22 k-points) and 16 s (bands at 63 k-points) on 4 vCPUs (AMD EPYC).", "Together these used 3.4 vCPU-minutes."]}}